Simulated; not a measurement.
{"formula": "KLiUTe3", "space_group": "Cmcm", "property": "orbital make-up of the electronic states", "method": {"name": "r²SCAN+rVV10, with Löwdin's projections of the states", "program": "our DFT code", "known_error": "In our tests on 61 crystals, our DFT code and VASP agreed within 0.05 eV on a centre and 1 point on a share nine times in ten, but another choice of orbitals often changes a share by 10 to 60% of itself, and typically moves a centre by 0.1 eV, or by 0.3 for an early metal's d and 0.7 for a metal's p."}, "notes": ["Our DFT code projects the states on free atoms' orbitals, made orthogonal by Löwdin's method, and our own script averages over energy, so counts and shares are approximate.", "A shell's centre is the mean energy of the middle 80% of its filled states, over all its element's atoms, and its marks are the means around their 10% and 90% points. Its count includes its share of the bonds, so a formally empty shell has one too.", "Energies are from the valence-band top, and states are counted down to −12 eV, or −17 for K 3p, U 6d, Te 5s and Te 5p. A shell may have gaps between its marks, so its centre is a mean and needn't be a level. Weight in a distant band can pull a mark far out, and the centre too.", "In reality the 5f states of U are much changed by spin–orbit coupling and by correlation, which are left out, so their figures are only a rough guide.", "The shares of the highest filled and the lowest empty state are means over any states that are degenerate with them. Those within 0.3 eV can differ, since a flatter band nearby can outweigh that state.", "The rest of the states lies in shells that aren't named, such as most elements' outer s, or in no orbital, as between the atoms. Most metals' empty p shells aren't projected on, so their neighbours' counts and shares take in part of that weight.", "The d shell of U is wide enough to take in part of the neighbours' states, so its weight in the filled states can be too high.", "These states are calculated without spin–orbit coupling, which would split Te 5p.", "The remaining notes are on the crystal's structure and ground state.", "A partly filled 5f shell has several states in r²SCAN, and a calculation can end in one that is up to 0.1 eV per atom above the lowest, with another gap and another ranking of the magnetic orders.", "The ground state's moments on uranium are the spins alone, without the orbital moments that spin–orbit coupling brings. The real moments on uranium, and their order, may be quite different, or they may vanish.", "With moments on an open 5f shell, the gap in r²SCAN+rVV10 was typically one to two thirds of HSE06's in our tests, both without spin–orbit coupling, which may narrow them.", "With spin–orbit coupling a gap in r²SCAN+rVV10 is usually too narrow, so it needn't be nearer the real one than the gap without.", "r²SCAN+rVV10 can choose the wrong magnetic order, or give one to a crystal that really has none."], "caution": "The crystal's structure or ground state is in some doubt; see the notes after the results.", "values": {"filled_shells": {"K 3p": {"electrons_per_atom": 6.0, "centre_eV": -13.96, "lower_mark_eV": -14.0, "upper_mark_eV": -13.9}, "U 6d": {"electrons_per_atom": 2.5, "centre_eV": null, "lower_mark_eV": null, "upper_mark_eV": -1.4}, "U 5f": {"electrons_per_atom": 2.9, "centre_eV": -0.63, "lower_mark_eV": -1.6, "upper_mark_eV": -0.2}, "Te 5s": {"electrons_per_atom": 1.7, "centre_eV": -10.27, "lower_mark_eV": -10.7, "upper_mark_eV": -9.4}, "Te 5p": {"electrons_per_atom": 4.6, "centre_eV": -1.84, "lower_mark_eV": -3.1, "upper_mark_eV": -0.9}}, "shares_within_0.3_eV_of_the_valence_band_top_percent": {"U 5f": 78, "Te 5p": 19, "U 6d": 2, "the rest": 1}, "shares_within_0.3_eV_of_the_conduction_band_bottom_percent": {"U 5f": 80, "Te 5p": 15, "U 6d": 3, "Te 5s": 1, "the rest": 2}, "shares_of_the_highest_filled_state_percent": {"U 5f": 64, "Te 5p": 34, "the rest": 1}, "shares_of_the_lowest_empty_state_percent": {"U 5f": 79, "Te 5p": 16, "U 6d": 3, "the rest": 2}}, "structure": {"cell": {"a": 4.51, "b": 14.922, "c": 11.671}, "sites": [["K", "4c", 0, 0.2528, 0.25], ["Li", "4c", 0, 0.5351, 0.25], ["U", "4a", 0, 0, 0], ["Te", "4c", 0, 0.9336, 0.25], ["Te", "8f", 0, 0.3666, 0.5531]], "relaxed_in": "r²SCAN+rVV10", "starting_structure": "a calculated one from the Open Quantum Materials Database"}, "ground_state": {"method": "r²SCAN+rVV10", "program": "our DFT code", "energy_above_hull_meV_per_atom": 11, "magnetic_order": "antiferromagnetic"}, "notes_on_the_results": {"notes": ["Part of U 6d lies far down, among the s bands, which pull its lower mark down to −10.3 eV, and can pull its centre too, which comes out at −3.13 eV, so neither is given as a value.", "The highest energy at which K 3p holds most of the states is −13.92 eV, and the next band begins 2.80 eV above that.", "The remaining notes are on the crystal's structure and ground state.", "The ground state's band edges weren't searched for again with spin–orbit coupling, so its gap with that may be too wide."]}, "run_times": {"this_property": ["Our DFT code, r²SCAN+rVV10 single point with density of states (24 atoms, 48 k-points, 280-point k-mesh for the density of states, spin-polarised): 16 min on 32 vCPUs (Intel Xeon)."]}}